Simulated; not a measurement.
{"formula": "Tl2InPu3O12", "space_group": "C2", "property": "effective masses", "method": {"name": "r²SCAN without spin–orbit coupling or phonons, as the bare bands' conductivity masses, averaged over each edge's carriers at 300 K", "program": "The DFT code and BoltzTraP2 26.3.1"}, "notes": ["A carrier's mass is the harmonic mean over directions.", "The distance to the next band is the least at one k-point, among the states within 0.1 eV of the edge.", "A density-of-states mass is that of one band with both spins which would hold as many carriers.", "The moments are held in their order, which a real crystal may have lost at 300 K. Another order, even of nearly the same energy, can halve or double a heavy mass.", "In reality an actinide's 5f bands are much changed by spin–orbit coupling and by correlation, which are left out, so the figures for any edge that is made of them are only a rough guide.", "Coordinates of k are in the reciprocal axes of the conventional cell.", "The remaining notes are on the crystal's structure and ground state.", "A partly filled 5f shell has several states in r²SCAN, and a calculation can end in one that is up to 0.1 eV per atom above the lowest, with another gap and another ranking of the magnetic orders. An order of the 5f electrons can distort a crystal far more here than it really does: in our tests it strained a cubic one by 3.5%.", "r²SCAN puts the filled 5f levels of plutonium too high and the empty ones too low, so the real gap may be much wider than r²SCAN's, as it was by 1.5 to 2 eV in our tests of three dioxides.", "With spin–orbit coupling a gap in r²SCAN is usually too narrow, so it needn't be nearer the real one than the gap without.", "r²SCAN can choose the wrong magnetic order, or give one to a crystal that really has none."], "caution": "Some of these results are doubtful; see the notes after them.", "structure": {"cell": {"a": 12.926, "b": 7.918, "c": 7.678, "beta": 122.34}, "sites": [["Tl", "4c", 0.1827, 0, 0.4395], ["In", "2a", 0, 0.3595, 0], ["Pu", "2b", 0, 0.3555, 0.5], ["Pu", "4c", 0.2491, 0.608, 0.9989], ["O", "4c", 0.0677, 0.3482, 0.3177], ["O", "4c", 0.1193, 0.1737, 0.6718], ["O", "4c", 0.1216, 0.531, 0.673], ["O", "4c", 0.1326, 0.1608, 0.0653], ["O", "4c", 0.1336, 0.5539, 0.0673], ["O", "4c", 0.1911, 0.8585, 0.9356]], "relaxed_in": "r²SCAN", "starting_structure": "a calculated one from the Alexandria database"}, "values": {"electron_mass_mₑ": 2.9, "electron_masses_by_direction_mₑ": {"at 11° from the normal to the ab plane": 2.1, "at 11° from a": 3.0, "along b": 4.3}, "electron_density_of_states_mass_mₑ": 1.6, "effective_density_of_conduction_states_at_300_K_per_cm3": 5e+19, "conduction_bottom_at": "zone-boundary point k = (1, 0, −0.5)", "distance_to_the_next_conduction_band_of_its_spin_eV": 0.03, "distance_to_the_conduction_bottom_of_the_other_spin_eV": 0.46, "hole_mass_mₑ": 6.3, "hole_masses_by_direction_mₑ": {"along b": 4.3, "at 25° from the normal to the ab plane": 5.2, "at 4° from [10−1]": 22}, "hole_density_of_states_mass_mₑ": 5.3, "effective_density_of_valence_states_at_300_K_per_cm3": 3e+20, "valence_top_at": "near k = (1, 0.46, −0.5)", "distance_to_the_next_valence_band_of_its_spin_eV": 0.02, "distance_to_the_valence_top_of_the_other_spin_eV": 0.73}, "ground_state": {"method": "r²SCAN", "program": "dft", "energy_above_hull_meV_per_atom": 139, "magnetic_order": "ferromagnetic", "kind_of_order_is_decided_in_this_method": false}, "notes_on_the_results": {"notes": ["HSE06 puts the valence top at zone-boundary point k = (1, 0, −0.5), so the holes' masses may differ from these.", "The gap of these bands, 0.84 eV, is well under HSE06's, 2.11, so their edges may be other states than the real ones, or have other shapes.", "The remaining notes are on the crystal's structure and ground state.", "The crystal's relaxation began in space group R-3m with 18 atoms in the primitive cell, and didn't keep that symmetry.", "The ground state's moments on plutonium are the spins alone, without the orbital moments that spin–orbit coupling brings. The real moments on plutonium, and their order, may be quite different, or they may vanish.", "The magnetic order is undecided, since an order that lay near or below parallel spins in rougher runs has no final run on this structure."], "on_the_method": {"known_error": "We have no test on magnets or on bands as narrow as its holes', whose masses depend strongly on the functional, and whose real carriers often hop as small polarons."}}, "run_times": {"this_property": ["r²SCAN single point with band energies, 6 runs (18 atoms, 5×5×5 k-mesh, spin-polarised): from 84 s (bands at 1 k-point) to 6.1 min (bands at 320 k-points) on 16 vCPUs (Intel Xeon), summing to 24 min.", "BoltzTraP2, band interpolation and Boltzmann transport (18 atoms, 10 bands, 387 irreducible k-points): 8 s on 4 vCPUs (AMD EPYC).", "Together these used 6.3 vCPU-hours."]}}